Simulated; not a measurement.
{"formula": "RbNaCu2I4", "space_group": "I222", "property": "spin–orbit splittings at the band edges", "method": {"name": "r²SCAN with spin–orbit coupling", "program": "dft", "known_error": "In our tests on 11 semiconductors with no atom heavier than tellurium, r²SCAN's split-off energies were typically 5% under the measured ones (in Carrier and Wei, arXiv:cond-mat/0403409), while its gaps are usually too narrow, and its spin splittings have had only one test against measurement (Sakano et al., arXiv:1205.3005)."}, "notes": ["The bands, and so the gap, were made self-consistent with spin–orbit coupling, with no atom moved.", "Coordinates of k are in the reciprocal axes of the conventional cell.", "The remaining notes are on the crystal's structure and ground state.", "r²SCAN binds monovalent Cu in halides too weakly against divalent Cu and the metal, by 0.3 to 0.5 eV for each Cu atom in our tests against measurement. So it makes the real CuCl, CuBr and CuI unstable, and halides with less Cu too stable.", "r²SCAN+rVV10 puts Cu's and Ag's filled d levels too high, so such a compound's gap is typically 1 to 2 eV too narrow, and can close."], "values": {"r²SCAN_gap_without_the_coupling_eV": 2.72, "r²SCAN_gap_with_the_coupling_eV": 2.69, "valence_top_at": "near k = (0.08, 0, 1)", "conduction_bottom_at": "Γ", "valence_spin_splitting_meV": 23, "valence_spin_splitting_coefficient_α_eV_Å": 0.17, "conduction_spin_splitting_meV": 0, "conduction_spin_splitting_coefficient_α_eV_Å": "under 0.05"}, "structure": {"cell": {"a": 7.714, "b": 8.631, "c": 8.799}, "sites": [["Rb", "2a", 0, 0, 0], ["Na", "2c", 0, 0, 0.5], ["Cu", "4j", 0, 0.5, 0.1424], ["I", "8k", 0.2353, 0.3171, 0.8119]], "relaxed_in": "r²SCAN+rVV10", "starting_structure": "a calculated one from the Alexandria database"}, "ground_state": {"method": "r²SCAN+rVV10", "program": "dft", "energy_above_hull_meV_per_atom": 89, "magnetic_order": "none"}, "notes_on_the_results": {"notes": ["Without the coupling, neither edge is a threefold level that lies clear of the other bands, so no split-off energy is given.", "Spins at the valence edge: the band's two branches lie 23 meV apart. The edge lies 0.068 Å⁻¹ from the zone-boundary point k = (0, 0, 1), where time reversal makes them meet, and 3.7 meV higher than the band there. Near that point they part by 2αk, with a linear coefficient α of 0.17 eV Å across [0 0 1] and next to nothing along it. The spins turn the opposite way to k as k goes round the point, in Dresselhaus's pattern. Their component along any one axis makes up at most 52% of their squared length, with each direction of k weighted by its splitting squared. Rashba's pattern makes up 0% of the spins' squared length, with the same weights.", "Spins at the conduction edge: the band's two branches lie within 1 meV of each other. Near Γ they have no splitting that is linear in k, or one with a coefficient under 0.05 eV Å. The fit gives about 0.019, which is too small to be resolved here."]}, "run_times": {"this_property": ["r²SCAN single point, 2 runs (8 atoms): 15 s (32 k-points) and 17 s (5×5×5 k-mesh) on 4 vCPUs (Intel Xeon).", "r²SCAN single point with band energies, 2 runs (8 atoms, 32 k-points): 19 s (bands at 15 k-points) and 44 s (bands at 55 k-points) on 4 vCPUs (Intel Xeon).", "r²SCAN+SOC single point with band energies (8 atoms, 32 k-points, with a search for the band edges over many further k-points): 55 s on 16 vCPUs (Intel Xeon).", "Together these used 21 vCPU-minutes."]}}